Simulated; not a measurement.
{"formula": "RbKHfS3", "space_group": "C2/c", "property": "orbital make-up of the electronic states", "method": {"name": "r²SCAN+rVV10, with Löwdin's projections of the states", "program": "our DFT code", "known_error": "In our tests on 61 crystals, our DFT code and VASP agreed within 0.05 eV on a centre and 1 point on a share nine times in ten, but another choice of orbitals often changes a share by 10 to 60% of itself, and typically moves a centre by 0.1 eV, or by 0.3 for an early metal's d and 0.7 for a metal's p."}, "notes": ["Our DFT code projects the states on free atoms' orbitals, made orthogonal by Löwdin's method, and our own script averages over energy, so counts and shares are approximate.", "A shell's centre is the mean energy of the middle 80% of its filled states, over all its element's atoms, and its marks are the means around their 10% and 90% points. Its count includes its share of the bonds, so a formally empty shell has one too.", "Energies are from the valence-band top, and states are counted down to −17 eV. A shell may have gaps between its marks, so its centre is a mean and needn't be a level. Weight in a distant band can pull a mark far out, and the centre too.", "The shares of the highest filled and the lowest empty state are means over any states that are degenerate with them. Those within 0.3 eV can differ, since a flatter band nearby can outweigh that state.", "The rest of the states lies in shells that aren't named, such as most elements' outer s, or in no orbital, as between the atoms. Most metals' empty p shells aren't projected on, so their neighbours' counts and shares take in part of that weight.", "These states are calculated without spin–orbit coupling, which would split Hf 5d and Rb 4p.", "The remaining notes are on the crystal's structure and ground state.", "The gap in r²SCAN+rVV10 is typically 20 to 30% too narrow, by our tests."], "values": {"filled_shells": {"Rb 4p": {"electrons_per_atom": 6.0, "centre_eV": -10.38, "lower_mark_eV": -10.6, "upper_mark_eV": -10.2}, "K 3p": {"electrons_per_atom": 6.0, "centre_eV": -12.91, "lower_mark_eV": -13.1, "upper_mark_eV": -12.3}, "Hf 5d": {"electrons_per_atom": 2.6, "centre_eV": null, "lower_mark_eV": null, "upper_mark_eV": -1.2}, "S 3p": {"electrons_per_atom": 4.9, "centre_eV": -1.66, "lower_mark_eV": -3.1, "upper_mark_eV": -0.4}}, "shares_within_0.3_eV_of_the_valence_band_top_percent": {"S 3p": 94, "Hf 5d": 2, "the rest": 4}, "shares_within_0.3_eV_of_the_conduction_band_bottom_percent": {"Hf 5d": 70, "S 3p": 15, "the rest": 15}, "shares_of_the_highest_filled_state_percent": {"S 3p": 97, "Hf 5d": 1, "the rest": 2}, "shares_of_the_lowest_empty_state_percent": {"Hf 5d": 67, "S 3p": 15, "the rest": 18}}, "structure": {"cell": {"a": 7.308, "b": 14.781, "c": 6.771, "beta": 104.22}, "sites": [["Rb", "4e", 0, 0.2494, 0.25], ["K", "4e", 0, 0.5903, 0.25], ["Hf", "4e", 0, 0.9521, 0.25], ["S", "4e", 0, 0.7921, 0.25], ["S", "8f", 0.2179, 0.0444, 0.5047]], "relaxed_in": "r²SCAN+rVV10", "starting_structure": "a calculated one from the Alexandria database"}, "ground_state": {"method": "r²SCAN+rVV10", "program": "our DFT code", "energy_above_hull_meV_per_atom": 34, "magnetic_order": "none"}, "notes_on_the_results": {"notes": ["Part of Hf 5d lies far down, among the s bands, which pull its lower mark down to −10.4 eV, and can pull its centre too, which comes out at −2.96 eV, so neither is given as a value.", "The highest energy at which Rb 4p holds most of the states is −10.00 eV, and the next band begins 6.20 eV above that. The highest energy at which K 3p holds most of the states is −12.80 eV, and the next band begins 0.40 eV above that."]}, "run_times": {"this_property": ["Our DFT code, r²SCAN+rVV10 single point with density of states (12 atoms, 4×4×4 k-mesh, 9×9×9 k-mesh for the density of states): 30 s on 16 vCPUs (AMD EPYC)."]}}